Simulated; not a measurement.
{"series": "Ions by the loss of X from CClBrX2, in the gas", "what_changes": "the ligand X", "about": "These values are gathered from the members' own records, and the series may have further members that aren't given here. A pair of members is compared in the methods that have both. The methods disagree on it if two put it in opposite orders, each by more than any stated margin, and it's otherwise too close to tell if one is within that margin. Signs are counted likewise. A percentage is null where the mean size is within the margin. Agreement between methods doesn't show that they're right.", "quantities": [{"quantity": "the threshold at 0 K of dissociative attachment, with the electron on what is lost, in eV", "methods_and_checks": ["A threshold is the least energy that an electron has to bring for the parts at rest, with no barrier or resonance calculated, and a negative one means that the step gives out energy. Single points in PySCF, in a triple-zeta basis with diffuse functions (quadruple zeta for CCSD(T)), on ωB97X-D3(BJ) structures, with a shared spin–orbit shift and, unless the value is vertical, zero-point energy. A member may never have been made. Each ion has the lowest form that any start reached. Other isomers weren't searched for, and may lie lower. Thresholds of attachment aren't checked against measurements."], "members": [{"member": "e⁻ + CH2ClBr → CHClBr + H⁻ (X = H)", "ωB97M-V": 3.32, "PBE0-D3(BJ)": 3.33, "r²SCAN-D4": 3.17, "B2GP-PLYP-D3(BJ)": 3.5, "CCSD(T)": 3.38}, {"member": "e⁻ + CF2ClBr → CFClBr + F⁻ (X = F)", "ωB97M-V": 1.58, "PBE0-D3(BJ)": 1.49, "r²SCAN-D4": 1.44, "B2GP-PLYP-D3(BJ)": 1.4, "CCSD(T)": 1.52}, {"member": "e⁻ + CClBrI2 → CClBrI + I⁻ (X = I)", "ωB97M-V": -1.36, "PBE0-D3(BJ)": -1.44, "r²SCAN-D4": -1.61, "B2GP-PLYP-D3(BJ)": -1.26, "CCSD(T)": -1.33}], "agreement": {"margin": 0.05, "all methods": {"on_each_member's_sign": {"agree": 3, "disagree": 0}, "on_each_pair's_order": {"agree": 3, "disagree": 0}}, "PBE0-D3(BJ) against ωB97M-V": {"on_each_member's_sign": {"agree": 3, "disagree": 0}, "on_each_pair's_order": {"agree": 3, "disagree": 0}, "mean_difference": -0.0533, "mean_absolute_difference_as_percent_of_the_mean_size": 2.9, "mean_absolute_difference_in_changes_between_members_as_percent_of_their_mean_size": 2.1}, "r²SCAN-D4 against ωB97M-V": {"on_each_member's_sign": {"agree": 3, "disagree": 0}, "on_each_pair's_order": {"agree": 3, "disagree": 0}, "mean_difference": -0.18, "mean_absolute_difference_as_percent_of_the_mean_size": 8.6, "mean_absolute_difference_in_changes_between_members_as_percent_of_their_mean_size": 2.4}, "B2GP-PLYP-D3(BJ) against ωB97M-V": {"on_each_member's_sign": {"agree": 3, "disagree": 0}, "on_each_pair's_order": {"agree": 3, "disagree": 0}, "mean_difference": 0.0333, "mean_absolute_difference_as_percent_of_the_mean_size": 7.3, "mean_absolute_difference_in_changes_between_members_as_percent_of_their_mean_size": 7.7}, "CCSD(T) against ωB97M-V": {"on_each_member's_sign": {"agree": 3, "disagree": 0}, "on_each_pair's_order": {"agree": 3, "disagree": 0}, "mean_difference": 0.01, "mean_absolute_difference_as_percent_of_the_mean_size": 2.4, "mean_absolute_difference_in_changes_between_members_as_percent_of_their_mean_size": 2.6}}}, {"quantity": "the threshold at 0 K of dissociative ionisation, in eV", "methods_and_checks": ["A threshold is the least energy that an electron has to bring for the parts at rest, with no barrier or resonance calculated, and a negative one means that the step gives out energy. Single points in PySCF, in a triple-zeta basis with diffuse functions (quadruple zeta for CCSD(T)), on ωB97X-D3(BJ) structures, with a shared spin–orbit shift and, unless the value is vertical, zero-point energy. A member may never have been made. Each ion has the lowest form that any start reached. Other isomers weren't searched for, and may lie lower. The check that follows covers only the members that are marked as within it. On 16 measured thresholds of dissociative ionisation (of halomethanes, three hydrides and three carbonyls), ωB97M-V is off by a mean of 0.25 eV (2.1%), which passes the limit of 3% that was set beforehand, as do its trends."], "members": [{"member": "e⁻ + CH2ClBr → CHClBr⁺ + H + 2 e⁻ (X = H)", "note": "It's within the check.", "ωB97M-V": 12.21, "PBE0-D3(BJ)": 12.13, "r²SCAN-D4": 12.07, "B2GP-PLYP-D3(BJ)": 12.13, "CCSD(T)": 12.27}, {"member": "e⁻ + CF2ClBr → CFClBr⁺ + F + 2 e⁻ (X = F)", "note": "It's within the check.", "ωB97M-V": 12.93, "PBE0-D3(BJ)": 12.83, "r²SCAN-D4": 12.85, "B2GP-PLYP-D3(BJ)": 12.82, "CCSD(T)": 12.96}, {"member": "e⁻ + CClBrI2 → CClBrI⁺ + I + 2 e⁻ (X = I)", "note": "It's within the check.", "ωB97M-V": 9.3, "PBE0-D3(BJ)": 9.29, "r²SCAN-D4": 9.12, "B2GP-PLYP-D3(BJ)": 9.32, "CCSD(T)": 9.36}], "agreement": {"margin": 0.05, "all methods": {"on_each_member's_sign": {"agree": 3, "disagree": 0}, "on_each_pair's_order": {"agree": 3, "disagree": 0}}, "PBE0-D3(BJ) against ωB97M-V": {"on_each_member's_sign": {"agree": 3, "disagree": 0}, "on_each_pair's_order": {"agree": 3, "disagree": 0}, "mean_difference": -0.0633, "mean_absolute_difference_as_percent_of_the_mean_size": 0.6, "mean_absolute_difference_in_changes_between_members_as_percent_of_their_mean_size": 2.5}, "r²SCAN-D4 against ωB97M-V": {"on_each_member's_sign": {"agree": 3, "disagree": 0}, "on_each_pair's_order": {"agree": 3, "disagree": 0}, "mean_difference": -0.133, "mean_absolute_difference_as_percent_of_the_mean_size": 1.2, "mean_absolute_difference_in_changes_between_members_as_percent_of_their_mean_size": 2.8}, "B2GP-PLYP-D3(BJ) against ωB97M-V": {"on_each_member's_sign": {"agree": 3, "disagree": 0}, "on_each_pair's_order": {"agree": 3, "disagree": 0}, "mean_difference": -0.0567, "mean_absolute_difference_as_percent_of_the_mean_size": 0.6, "mean_absolute_difference_in_changes_between_members_as_percent_of_their_mean_size": 3.6}, "CCSD(T) against ωB97M-V": {"on_each_member's_sign": {"agree": 3, "disagree": 0}, "on_each_pair's_order": {"agree": 3, "disagree": 0}, "mean_difference": 0.05, "mean_absolute_difference_as_percent_of_the_mean_size": 0.4, "mean_absolute_difference_in_changes_between_members_as_percent_of_their_mean_size": 0.8}}}, {"quantity": "the threshold at 0 K of dissociative attachment, with the electron on what remains, in eV", "methods_and_checks": ["A threshold is the least energy that an electron has to bring for the parts at rest, with no barrier or resonance calculated, and a negative one means that the step gives out energy. Single points in PySCF, in a triple-zeta basis with diffuse functions (quadruple zeta for CCSD(T)), on ωB97X-D3(BJ) structures, with a shared spin–orbit shift and, unless the value is vertical, zero-point energy. A member may never have been made. Each ion has the lowest form that any start reached. Other isomers weren't searched for, and may lie lower. Thresholds of attachment aren't checked against measurements."], "members": [{"member": "e⁻ + CH2ClBr → CHClBr⁻ + H (X = H)", "ωB97M-V": 2.55, "PBE0-D3(BJ)": 2.55, "r²SCAN-D4": 2.47, "B2GP-PLYP-D3(BJ)": 2.55, "CCSD(T)": 2.53}, {"member": "e⁻ + CF2ClBr → CFClBr⁻ + F (X = F)", "ωB97M-V": 2.71, "PBE0-D3(BJ)": 2.69, "r²SCAN-D4": 2.61, "B2GP-PLYP-D3(BJ)": 2.63, "CCSD(T)": 2.62}, {"member": "e⁻ + CClBrI2 → CClBrI⁻ + I (X = I)", "ωB97M-V": -0.67, "PBE0-D3(BJ)": -0.6, "r²SCAN-D4": -0.83, "B2GP-PLYP-D3(BJ)": -0.55, "CCSD(T)": -0.72}], "agreement": {"margin": 0.05, "all methods": {"on_each_member's_sign": {"agree": 3, "disagree": 0}, "on_each_pair's_order": {"agree": 3, "disagree": 0}}, "PBE0-D3(BJ) against ωB97M-V": {"on_each_member's_sign": {"agree": 3, "disagree": 0}, "on_each_pair's_order": {"agree": 3, "disagree": 0}, "mean_difference": 0.0167, "mean_absolute_difference_as_percent_of_the_mean_size": 1.5, "mean_absolute_difference_in_changes_between_members_as_percent_of_their_mean_size": 2.7}, "r²SCAN-D4 against ωB97M-V": {"on_each_member's_sign": {"agree": 3, "disagree": 0}, "on_each_pair's_order": {"agree": 3, "disagree": 0}, "mean_difference": -0.113, "mean_absolute_difference_as_percent_of_the_mean_size": 5.7, "mean_absolute_difference_in_changes_between_members_as_percent_of_their_mean_size": 2.4}, "B2GP-PLYP-D3(BJ) against ωB97M-V": {"on_each_member's_sign": {"agree": 3, "disagree": 0}, "on_each_pair's_order": {"agree": 3, "disagree": 0}, "mean_difference": 0.0133, "mean_absolute_difference_as_percent_of_the_mean_size": 3.4, "mean_absolute_difference_in_changes_between_members_as_percent_of_their_mean_size": 5.9}, "CCSD(T) against ωB97M-V": {"on_each_member's_sign": {"agree": 3, "disagree": 0}, "on_each_pair's_order": {"agree": 3, "disagree": 0}, "mean_difference": -0.0533, "mean_absolute_difference_as_percent_of_the_mean_size": 2.7, "mean_absolute_difference_in_changes_between_members_as_percent_of_their_mean_size": 2.1}}}]}